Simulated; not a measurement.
{"formula": "Ni2HfTe3", "space_group": "P2_1/m", "property": "electric field gradients and quadrupole couplings", "method": {"name": "r²SCAN+rVV10", "program": "our DFT code", "known_error": "In our tests on 74 crystals, none a known magnet or with a U, 83 quadrupole couplings lay typically 10% from the measured ones, but small ones can be far off, and in four salts with nearly degenerate d orbitals Fe's Mössbauer splittings were mostly 1.6 to 3 times too large."}, "notes": ["The gradients are for atoms at rest. Vzz is the tensor's principal value of largest size. A coupling is the size of eQVzz/h, for the isotope's tabulated quadrupole moment Q (Stone, IAEA, INDC(NDS)-0833, 2021). A site's number counts its element's sites in the structure's order.", "Spin–orbit coupling is left out, which can move the gradients at and beside Hf and Te. In our tests it moved some heavy elements' by next to nothing, and Bi's in Bi₂Se₃ by over half.", "The gradients are those of the magnetic state, whose order, uneven filling of the orbitals or slight distortion can give a site a gradient or an asymmetry that the structure's symmetry forbids. Where it makes a site's atoms differ, the largest is given. An NQR line leaves out the hyperfine field of that order, which would split it."], "caution": "Some of these results are doubtful; see the notes after them.", "values": {"sites": {"Ni1": {"Vzz_1e21_V_per_m2": 2.14, "asymmetry": 0.59, "isotope": "61Ni", "quadrupole_coupling_size_MHz": 8.39, "highest_NQR_line_MHz": 4.43}, "Ni2": {"Vzz_1e21_V_per_m2": 5.12, "asymmetry": 0.74, "isotope": "61Ni", "quadrupole_coupling_size_MHz": 20.1, "highest_NQR_line_MHz": 10.9}, "Hf": {"Vzz_1e21_V_per_m2": 11.0, "asymmetry": 0.83, "Vzz_axis": "at 78° to its shortest bond (to Ni)", "isotope": "177Hf", "quadrupole_coupling_size_MHz": 898, "highest_NQR_line_MHz": 178}, "Te1": {"Vzz_1e21_V_per_m2": -21.2, "asymmetry": 0.81}, "Te2": {"Vzz_1e21_V_per_m2": -18.9, "asymmetry": 0.36}, "Te3": {"Vzz_1e21_V_per_m2": 19.8, "asymmetry": 0.45}}}, "structure": {"cell": {"a": 7.467, "b": 3.868, "c": 10.269, "beta": 105.91}, "sites": [["Ni", "2e", 0.0408, 0.25, 0.431], ["Ni", "2e", 0.5905, 0.25, 0.0886], ["Hf", "2e", 0.202, 0.25, 0.6984], ["Te", "2e", 0.582, 0.25, 0.8421], ["Te", "2e", 0.732, 0.25, 0.5067], ["Te", "2e", 0.9528, 0.25, 0.1651]], "relaxed_in": "r²SCAN+rVV10", "starting_structure": "a calculated one, made by putting other elements into a structure from the Materials Project or the Crystallography Open Database and relaxing it with the learned potential PET-OMat"}, "ground_state": {"method": "r²SCAN+rVV10", "program": "our DFT code", "energy_above_hull_meV_per_atom": 60, "magnetic_order": "ferromagnetic", "kind_of_order_is_decided_in_this_method": false}, "notes_on_the_results": {"notes": ["The gradient at Ni1 and Ni2 is less sure than the known error says. In our repeats of gradients over 0.3 × 10²¹ V/m² that passed our other checks, our DFT code's and VASP's sizes differed by over a quarter at 17 of 48 sites of Ni and 12 of 44 of Ir, against 4% of all others.", "At Ni1, Ni2, Te1, Te2 and Te3, a coarser mesh of k-points may change the gradient by up to a quarter, or by 0.04 × 10²¹ V/m² where it is small.", "Where the asymmetry is near 1, Vzz's sign and axis say little.", "The remaining notes are on the crystal's structure and ground state.", "The magnetic order is undecided, since the lowest states are too close to rank with confidence. DFT often gives a metal weak moments that the real one lacks, so this one's may not be real."]}, "run_times": {"this_property": ["Our DFT code, r²SCAN+rVV10 single point with electric field gradients, 2 runs (12 atoms, spin-polarised): 2.3 min (330 k-points) and 4.6 min (630 k-points) on 16 vCPUs (AMD EPYC)."]}}